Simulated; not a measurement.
{"material": "amorphous Ge₄₄Se₃₆S₂₀", "family": "infrared chalcogenide glasses", "design": {"base": "Ge", "second": "S", "second_percent": 20, "third": "Se", "third_percent": 36, "fourth": null, "fourth_percent": 0}, "nominal_atomic_percent": {"Ge": 44.0, "S": 20.0, "Se": 36.0}, "method": "One cell of this glass, which learned potentials quenched from the melt and DFT then relaxed. One cell's values scatter about the glass's. The melts were cooled under a load, which was chosen to bring six trial glasses near their measured densities. So fast a quench leaves more disorder than a real glass has, and the composition may really crystallise or unmix. VASP then calculated the cells in r²SCAN+rVV10 at one k-point, without spin. A cell counts as relaxed if no force is over 0.15 eV/Å. A learned potential proposes how the ions follow a strain or a field, and directions in which it slides are pinned. That can leave one cell's modulus a fifth too high. The moduli are Voigt's averages, an upper bound. Neighbours are counted within 0.4 Å of the sum of their covalent radii but not across four-membered rings, and their means are over the atoms. The mean bond length averages each kind of bond's median. The formation energy is from the elements' crystals and molecules, whose runs had their own cutoff and k-meshes, with no correction. The electrons' responses are plain r²SCAN's. The spectrum is of independent electrons on a finer mesh, with the empty bands raised by HSE06's shift. Tauc's line is fitted where α is 100,000 to 400,000 per cm. The index is at 1550 nm, from that spectrum alone. The index leaves out the defects' absorption, below the Tauc gap or under 0.25 eV in r²SCAN. A nearly gapless cell's index can be a fifth from the others'.", "check_against_measurements": {"summary": "Against measurements on chalcogenide films and glasses, this method's mean error, and its root-mean-square error in a change, were: density 3% low and 4% (32 cases, and 1 with no value); Young's modulus 14% low and 20% (32 cases); index 7% high and 11% (18 cases); dielectric constant κ 4% high and 24% (8 cases, and 2 with no value); Tauc gap 22% low and 29% (27 cases). Over amorphous materials of all sorts, they were 1% high and 2% for 50 bond lengths, and 1% high and 13% for 53 coordination numbers. Between like materials the Tauc gap did no better than predicting no change. There were too few cases to judge dielectric constant κ. No formation energy or thermal conductivity was compared.", "properties": {"density": {"bar": "met", "least_change_taken_as_resolved": "10%"}, "Young's modulus": {"bar": "missed, with an error in a change of 20%, against a bar of 13% and 44% for predicting no change", "least_change_taken_as_resolved": "22%"}, "refractive index": {"bar": "missed, with an error in a change of 11%, against a bar of 3.5% and 22% for predicting no change", "least_change_taken_as_resolved": "13%"}, "mean bond length": {"bar": "missed, with an error in a change of 2.7% among films, against a bar of 2% and 22% for predicting no change", "least_change_taken_as_resolved": "4%"}, "mean coordination number": {"bar": "missed, with an error in a change of 13% (15% among films), against a bar of 10% and 69% for predicting no change", "least_change_taken_as_resolved": "17%"}}, "failed": {"Tauc gap, between like materials": "an error in a change of 29%, against a bar of 9% and 24% for predicting no change"}}, "atoms_in_the_cell": {"Ge": 44, "S": 20, "Se": 36}, "density_g_per_cm3": 4.15, "youngs_modulus_gpa": 26.178, "mean_coordination": 2.92, "mean_bond_length_angstrom": 2.389, "formation_energy_ev_per_atom": -0.185, "static_dielectric_constant": 15.358, "refractive_index": 2.863, "tauc_gap_ev": 1.438, "bulk_modulus_gpa": 18.15, "shear_modulus_gpa": 10.391, "electronic_dielectric_constant": 7.82, "hse06_gap_between_levels_at_gamma_ev": 1.291, "failures": [], "structure_from_the_learned_potential": {"cubic_cell_side_angstrom": 13.786, "positions_angstrom": {"Ge": [[0.967, 3.896, 6.087], [9.105, 4.582, 5.672], [6.4, 13.323, 7.624], [8.889, 3.672, 11.049], [4.64, 4.633, 11.185], [10.403, 10.85, 3.642], [6.068, 6.361, 2.756], [4.523, 12.264, 13.654], [3.521, 1.716, 13.761], [8.881, 10.209, 7.381], [11.133, 11.281, 10.183], [3.283, 9.653, 12.662], [2.884, 4.807, 0.834], [2.421, 7.64, 9.644], [2.978, 7.213, 13.244], [10.058, 6.954, 1.613], [11.494, 8.085, 4.882], [9.421, 2.529, 7.15], [13.773, 6.534, 2.311], [8.978, 13.181, 1.485], [10.877, 3.014, 3.184], [5.756, 9.009, 6.756], [0.078, 9.192, 11.396], [10.744, 2.02, 13.606], [10.767, 9.692, 13.271], [1.746, 13.091, 6.92], [6.316, 9.884, 4.376], [6.157, 4.369, 13.146], [0.849, 5.9, 4.578], [3.027, 8.36, 2.992], [13.164, 2.964, 2.031], [5.553, 2.645, 9.811], [8.122, 6.811, 6.097], [8.146, 7.511, 12.165], [12.906, 3.162, 7.551], [9.574, 9.545, 1.659], [2.526, 12.269, 2.441], [2.115, 2.111, 4.795], [8.683, 1.943, 3.867], [0.001, 0.271, 9.788], [3.661, 11.559, 7.253], [13.749, 6.503, 8.254], [3.503, 0.84, 9.92], [4.908, 1.505, 6.846]], "S": [[4.965, 3.434, 1.082], [5.139, 3.517, 7.758], [2.628, 1.248, 7.662], [7.794, 7.725, 4.016], [3.569, 9.323, 7.361], [9.554, 10.668, 11.617], [1.742, 0.061, 11.149], [9.583, 0.12, 13.242], [7.598, 2.728, 12.621], [5.341, 10.488, 12.535], [11.026, 4.842, 4.498], [9.927, 3.574, 1.212], [12.122, 8.033, 2.373], [7.582, 3.888, 4.196], [11.879, 5.03, 8.092], [0.039, 2.471, 9.488], [4.847, 12.391, 2.035], [12.025, 10.368, 5.02], [13.761, 12.577, 8.126], [1.445, 8.022, 1.375]], "Se": [[7.319, 0.879, 2.303], [4.447, 2.012, 4.541], [11.139, 3.309, 11.654], [8.398, 11.107, 5.176], [2.62, 3.753, 12.311], [6.891, 10.09, 8.608], [7.802, 11.122, 1.288], [5.204, 12.244, 5.63], [9.787, 8.011, 7.399], [12.418, 9.345, 9.547], [0.85, 6.94, 11.727], [0.942, 13.784, 4.826], [10.632, 7.289, 12.876], [7.408, 6.082, 0.459], [2.196, 11.551, 13.725], [8.329, 0.794, 5.926], [4.983, 8.363, 1.685], [3.187, 6.399, 4.337], [13.335, 4.94, 0.632], [11.507, 1.514, 6.665], [2.384, 10.34, 4.038], [1.715, 2.654, 2.496], [0.016, 7.69, 5.909], [10.842, 13.076, 2.955], [6.029, 6.654, 7.14], [4.56, 12.436, 9.338], [13.063, 10.331, 13.273], [10.202, 11.998, 8.135], [8.489, 2.041, 9.287], [2.003, 5.093, 7.81], [12.929, 1.291, 0.383], [5.196, 0.378, 12.433], [4.559, 7.05, 10.917], [8.099, 5.759, 10.372], [11.945, 13.343, 11.076], [2.158, 10.103, 10.526]]}}, "structure_relaxed_by_dft": {"cubic_cell_side_angstrom": 13.878, "positions_angstrom": {"Ge": [[0.892, 3.962, 6.015], [9.074, 4.647, 5.667], [6.423, 13.459, 7.69], [8.937, 3.635, 11.304], [4.666, 4.613, 11.401], [10.432, 10.895, 3.666], [6.122, 6.408, 2.787], [4.544, 12.317, 13.62], [3.679, 1.634, 0.053], [8.935, 10.27, 7.376], [11.226, 11.332, 10.197], [3.209, 9.715, 12.683], [2.924, 4.669, 1.026], [2.518, 7.532, 9.776], [2.965, 7.272, 13.387], [10.161, 6.977, 1.648], [11.513, 8.077, 4.849], [9.267, 2.663, 7.289], [0.026, 6.671, 2.167], [9.023, 13.287, 1.557], [11.17, 2.503, 3.706], [5.747, 9.143, 6.748], [0.058, 9.163, 11.302], [10.936, 1.988, 0.023], [10.857, 9.727, 13.319], [1.789, 13.302, 6.851], [6.275, 10.072, 4.4], [6.197, 4.298, 13.351], [0.772, 5.965, 4.47], [3.087, 8.419, 2.962], [13.303, 3.25, 2.113], [5.597, 2.624, 9.99], [8.123, 6.898, 6.033], [8.095, 7.479, 12.415], [12.933, 3.268, 7.563], [9.641, 9.617, 1.644], [2.568, 12.315, 2.37], [2.203, 2.295, 4.687], [8.66, 2.033, 3.931], [13.847, 0.302, 9.726], [3.65, 11.708, 7.202], [0.05, 6.645, 8.201], [3.537, 0.77, 9.967], [4.966, 1.607, 6.971]], "S": [[5.088, 3.286, 1.181], [5.184, 3.6, 7.977], [2.667, 1.312, 7.716], [7.79, 7.849, 3.982], [3.566, 9.467, 7.343], [9.653, 10.723, 11.66], [1.685, 0.062, 11.117], [9.754, 0.107, 13.435], [7.705, 2.697, 12.911], [5.315, 10.508, 12.547], [11.035, 4.7, 4.627], [10.238, 3.364, 1.595], [12.194, 8.108, 2.302], [7.474, 3.967, 4.267], [12.075, 5.21, 8.211], [0.042, 2.516, 9.459], [4.889, 12.492, 1.904], [12.038, 10.369, 5.054], [13.827, 12.781, 7.983], [1.44, 8.288, 1.414]], "Se": [[7.302, 0.751, 2.47], [4.534, 2.242, 4.69], [11.184, 3.302, 11.901], [8.419, 11.202, 5.19], [2.693, 3.597, 12.556], [6.943, 10.167, 8.603], [7.87, 11.19, 1.253], [5.256, 12.459, 5.621], [9.83, 8.063, 7.34], [12.478, 9.404, 9.467], [0.846, 6.946, 11.726], [1.092, 0.145, 4.701], [10.624, 7.3, 12.979], [7.526, 5.961, 0.606], [2.186, 11.698, 13.691], [8.191, 0.9, 6.078], [5.035, 8.395, 1.621], [3.135, 6.462, 4.322], [13.729, 5.103, 0.46], [11.389, 1.614, 6.91], [2.569, 10.427, 4.046], [1.905, 2.561, 2.323], [13.851, 7.772, 5.835], [10.915, 13.106, 2.988], [6.013, 6.772, 7.07], [4.466, 12.42, 9.35], [13.176, 10.3, 13.212], [10.244, 12.058, 8.168], [8.448, 2.078, 9.476], [2.015, 5.209, 7.686], [13.166, 1.413, 0.49], [5.258, 0.331, 12.413], [4.629, 7.076, 11.177], [8.067, 5.709, 10.629], [12.035, 13.406, 11.058], [2.149, 10.066, 10.466]]}}, "run_times": ["melt and quench on a learned NEP in LAMMPS, and an anneal on PET-MAD-S 1.6, 6 runs (100 atoms): 1,146 to 1,172 s each on 4 vCPUs (AMD EPYC).", "r²SCAN+rVV10 relaxation in VASP, 6 runs (100 atoms): 432 to 1,679 s each on 16 vCPUs (AMD EPYC, Intel Xeon).", "r²SCAN response to a field in VASP, 4 runs (100 atoms): 1,576 to 3,442 s each on 16 vCPUs (AMD EPYC).", "r²SCAN+rVV10 force constants in VASP, 4 runs (100 atoms): 502 to 668 s each on 16 vCPUs (AMD EPYC, Intel Xeon).", "r²SCAN+rVV10 elastic constants in VASP, 6 runs (100 atoms): 897 to 1,241 s each on 16 vCPUs (AMD EPYC).", "HSE06 levels in VASP, 4 runs (100 atoms): 151 to 250 s each on 16 vCPUs (AMD EPYC, Intel Xeon).", "r²SCAN optical spectrum in VASP, 4 runs (100 atoms): 478 to 1,024 s each on 16 vCPUs (AMD EPYC)."]}